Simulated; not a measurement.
{"formula": "Y3ScAg4", "space_group": "P4/mmm", "property": "surface energy and work function", "of": {"face": "(1 0 0)", "terminations": ["half a plane of Ag, with Y3Sc at 1.79 Å beneath it as cut", "half a plane of Ag, with Y3Sc at 1.79 Å beneath it as cut"]}, "method": {"name": "r²SCAN on a slab", "program": "dft", "known_error": "In our r²SCAN tests, work functions were 0.2 eV too low on average and up to 0.7 (37 faces of 16 crystals), and five elements' mean surface energies within 21% of measurement; compounds' are untested."}, "notes": ["The surface stress is rough: in our test on one face of a metal, it went from 0.8 to 1.9 N/m with the mesh and the thickness.", "The cut leaves half of one plane on each side, and a face that ends in a whole plane can have very different values.", "The slab's two sides end in the same planes, but their atoms may lie differently, so its energy and stress are their means, and any pair of numbers has one for each.", "The slab is bare and stoichiometric. A learned potential (PET-OMat) chose its cut and starting positions, from which r²SCAN relaxed it, with its middle held. A reconstruction may have been missed, and no other thickness was tried."], "structure": {"cell": {"a": 3.57, "c": 14.327}, "sites": [["Y", "1a", 0, 0, 0], ["Y", "2g", 0, 0, 0.2573], ["Sc", "1b", 0, 0, 0.5], ["Ag", "2h", 0.5, 0.5, 0.128], ["Ag", "2h", 0.5, 0.5, 0.3908]], "relaxed_in": "r²SCAN", "starting_structure": "a calculated one from the Alexandria database", "slab": {"atoms": 24, "thickness_A": 10.7, "surface_cell": {"a": 3.57, "b": 14.33, "gamma": 90.0}}}, "values": {"mean_surface_energy_J_per_m2": 1.32, "work_function_eV": [3.8, 3.82], "mean_tensile_surface_stress_averaged_over_directions_N_per_m": 0.8, "outer_atoms_move_out_from_slab_middle_A": [{"Ag": -0.18}, {"Ag": -0.04}]}, "ground_state": {"method": "r²SCAN", "program": "dft", "energy_above_hull_meV_per_atom": 8, "magnetic_order": "none"}, "notes_on_the_results": {"notes": ["The cut breaks 23.5 Y–Ag (3.12 to 3.17 Å), 7.8 Ag–Ag (3.57 Å), 7.8 Sc–Ag (2.97 Å), 5.9 Y–Y (3.57 Å) and 2.0 Sc–Sc (3.57 Å) bonds per nm², for the two new faces together.", "Another cut of this face gives 1.3 J/m², as the mean of its two sides.", "Another cut of this face gives 1.32 J/m²."]}, "run_times": {"this_property": ["The learned potential PET-OMat, first guess at the structure, which DFT may not use (8 atoms): 7 s on 4 vCPUs (AMD EPYC).", "The learned potential PET-OMat, screening and relaxations of candidate slabs, 3 runs (at most 112 atoms): from 23 s (1 face) to 4.1 min (15 faces) on 16 vCPUs, summing to 4.9 min.", "r²SCAN relaxation in a fixed cell, 4 runs (cell with vacuum): from 32 s (24 atoms, 33 k-points, 6 steps) to 77 s (24 atoms, 33 k-points, 5 steps) on 16 vCPUs, summing to 3.8 min.", "r²SCAN relaxation in a fixed cell, 2 runs (8 atoms, 121 k-points, cell with vacuum): 54 s (3 steps) and 68 s (4 steps) on 4 vCPUs (Intel Xeon).", "r²SCAN single point, 4 runs (cell with vacuum): from 27 s to 73 s (both of those: 24 atoms, 64 k-points) on 16 vCPUs, summing to 3.4 min.", "r²SCAN single point, 5 runs (8 atoms): from 60 s (1,280 k-points) to 2.7 min (1,144 k-points) on 4 vCPUs (Intel Xeon), summing to 7.8 min.", "Together these used 3.9 vCPU-hours.", "These runs were for 6 cuts of its faces together."]}}